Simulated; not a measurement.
{"formula": "Sr2InGaO5", "space_group": "Cmc2_1", "property": "Seebeck coefficient against doping and temperature", "of": {"carriers": "electrons"}, "method": {"name": "Boltzmann equation at a constant relaxation time, on r²SCAN's bands with spin–orbit coupling", "program": "The DFT code and BoltzTraP2 26.3.1", "known_error": "In our only tests with gaps over 1 eV in r²SCAN, on three oxides and TiCoSb, whose gaps reach 2.2 eV, it fell short of all 14 measured coefficients, typically by a third. Our checks add no k-points between the lines that a note describes, so a value can occasionally be off by several times what they show, above all where many bands cross near an edge, as in a supercell."}, "notes": ["Each mass is that of one parabolic band with as many electrons and the same conductivity or Seebeck coefficient.", "The values without an axis are for grains of all orientations side by side.", "While one sign of carrier conducts, the coefficient depends on how the relaxation time changes with energy, and not on its length. The second set of values has scattering in proportion to the density of states, which in doped crystals missed measurements by more, nearly always falling short, and sometimes had the wrong sign.", "The highest power factor is sought among the dopings of 10¹⁷ to 10²¹ per cm³ that give the coefficient the carriers' own sign, and leave the Fermi level within 0.5 eV of the gap.", "Doping only moves the Fermi level in the static crystal's bands, which is crude at 10²¹ per cm³. Phonon drag and polarons are left out, and whether the crystal can be so doped or so heated isn't calculated.", "The remaining notes are on the crystal's structure and ground state.", "The gap in r²SCAN is typically 20 to 30% too narrow, by our tests."], "caution": "Some of these results are doubtful; see the notes after them.", "structure": {"cell": {"a": 3.286, "b": 14.198, "c": 10.529}, "sites": [["Sr", "4a", 0, 0.1184, 0], ["Sr", "4a", 0, 0.1324, 0.4251], ["In", "4a", 0, 0.2177, 0.7047], ["Ga", "4a", 0, 0.4948, 0.2376], ["O", "4a", 0, 0.0539, 0.6758], ["O", "4a", 0, 0.2868, 0.0685], ["O", "4a", 0, 0.2955, 0.3385], ["O", "4a", 0, 0.3764, 0.6962], ["O", "4a", 0, 0.5002, 0.9121]], "relaxed_in": "r²SCAN", "starting_structure": "a calculated one from the Alexandria database"}, "values": {"net_doping_per_cm3": [1e+18, 1e+19, 1e+20, 1e+21], "seebeck_coefficient_microvolt_per_K": {"300 K": [-351, -166, -47, null], "600 K": [-442, -249, -91, null], "900 K": [-496, -300, -128, null]}, "seebeck_coefficient_with_scattering_by_density_of_states_microvolt_per_K": {"300 K": [-306, -127, -27, null], "600 K": [-393, -202, -56, null], "900 K": [-444, -250, -84, null]}, "seebeck_coefficient_by_axis_microvolt_per_K": {"a": {"300 K": [-351, -167, -48, null], "600 K": [-442, -249, -92, null], "900 K": [-497, -302, -129, null]}, "b": {"300 K": [-351, -167, -48, null], "600 K": [-442, -249, -91, null], "900 K": [-496, -301, -128, null]}, "c": {"300 K": [-350, -166, -46, null], "600 K": [-441, -247, -89, null], "900 K": [-494, -299, -126, null]}}, "conductivity_over_relaxation_time_1e18_per_ohm_m_s": {"300 K": [0.084, 0.83, 7.6, null], "600 K": [0.081, 0.8, 7.4, null], "900 K": [0.078, 0.77, 7.3, null]}, "conductivity_over_relaxation_time_by_axis_1e18_per_ohm_m_s": {"a": {"300 K": [0.099, 0.97, 9.0, null], "600 K": [0.095, 0.94, 8.8, null], "900 K": [0.092, 0.91, 8.7, null]}, "b": {"300 K": [0.078, 0.77, 7.0, null], "600 K": [0.075, 0.74, 6.9, null], "900 K": [0.072, 0.71, 6.7, null]}, "c": {"300 K": [0.076, 0.75, 6.7, null], "600 K": [0.072, 0.72, 6.6, null], "900 K": [0.069, 0.69, 6.4, null]}}, "fermi_level_above_the_conduction_band_bottom_eV": {"300 K": [-0.04, 0.04, 0.22, null], "600 K": [-0.13, 0.0, 0.21, null], "900 K": [-0.25, -0.07, 0.19, null]}, "conductivity_mass_in_electron_masses": {"300 K": [0.34, 0.34, 0.37, null], "600 K": [0.35, 0.35, 0.38, null], "900 K": [0.36, 0.37, 0.39, null]}, "seebeck_mass_in_electron_masses": {"300 K": [0.33, 0.33, 0.34, null], "600 K": [0.33, 0.34, 0.35, null], "900 K": [0.34, 0.34, 0.35, null]}, "highest_power_factor_over_relaxation_time_1e10_W_per_m_K2_s": {"300 K": 2.4, "600 K": 6.6, "900 K": 12}, "doping_at_that_power_factor_per_cm3": {"300 K": 2e+19, "600 K": 5e+19, "900 K": 9e+19}, "seebeck_coefficient_at_that_power_factor_microvolt_per_K": {"300 K": -130, "600 K": -135, "900 K": -135}, "gap_of_these_bands_eV": 2.94}, "ground_state": {"method": "r²SCAN", "program": "dft", "energy_above_hull_meV_per_atom": 21, "magnetic_order": "none"}, "notes_on_the_results": {"notes": ["The bands have a gap of 2.94 eV, against a gap of 2.94 eV without spin–orbit coupling.", "Within 0.3 eV of their bottom, the conduction bands have minima at Γ (one valley).", "The sums count the calculated bands' states within 1.2 eV of the band edges, with BoltzTraP2's limit on the Fermi function's argument (fd._FD_XMAX) set to 60. For the second set, our script finds the mean squared velocity at each energy in bins of 0.005 meV, on up to eight randomly shifted k-meshes.", "BoltzTraP2 interpolated the bands from 945 k-points that symmetry leaves distinct, and misses further points near the edges by about 1 meV. The crystal's lattice planes lie up to 10.5 Å apart, so each k-point near a band edge was put on a line of 16 across the zone, at right angles to those planes. As a check, the sums were repeated with lines of half as many, and with a Fourier series that is smoother from one line to the next, each time with other random shifts. That changes the given tables of Seebeck coefficients and conductivities by 2% or less, with a coefficient's size taken as at least 86 μV/K and at most 500.", "A null Seebeck coefficient at one doping is where the Fermi level would lie over 0.5 eV beyond the gap, which wasn't calculated."]}, "run_times": {"this_property": ["r²SCAN+SOC single point with band energies, 3 runs (18 atoms, 81 k-points): from 22 s (bands at 27 k-points) to 1.8 min (bands at 195 k-points) on 16 vCPUs (AMD EPYC), summing to 2.9 min.", "r²SCAN+SOC single point with band energies, 3 runs (18 atoms, 81 k-points): from 5.1 min (bands at 240 k-points) to 8.9 min (bands at 241 k-points) on 16 vCPUs (Intel Xeon), summing to 22 min.", "BoltzTraP2, band interpolation and Boltzmann transport, 3 runs (18 atoms, 34 bands): from 30 s (517 irreducible k-points) to 52 s (945 irreducible k-points) on 4 vCPUs (AMD EPYC), summing to 2.0 min.", "BoltzTraP2, band interpolation and search for valleys (18 atoms, 34 bands, 230 irreducible k-points): 5 s on 4 vCPUs (AMD EPYC).", "Together these used 6.9 vCPU-hours."]}}